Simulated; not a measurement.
{"subject": "A step of wet etching: the Si–Cl bond of Si(OSiH₃)(OH)₂–Cl, attacked in water by water, helped by HF, with 3 further water molecules", "context": "The cluster is a free molecule that stands for one site of SiO₂ with leftover Cl, with no lattice to hold it. The etchant is met in dilute HF. Clusters and etchants are crossed systematically, so this needn't be a workable etch, and one step's rate isn't a film's etch rate.", "cluster_smiles": "O[Si:1](O)(O[SiH3])[Cl:2]", "etchant_smiles": "[OH2:3].F", "numbered_atoms": "1 is the centre, 2 leaves it, and 3 or an atom like it attacks. Protons on N, O, S and halogens are free to move, so the names are of the starting forms.", "total_charge": 0, "method": {"search": "A learned potential (OrbMol-v2), with a correction for the solvent that we fitted to DFT, searched at random for the complexes, intermediates and saddles, with protons passing directly or by way of the other molecules. It kept only paths on which the named etchant breaks the named bond, though a water may bind the centre too, and which leave the cluster's other bonds whole. So an attack by another of the molecules, on another bond or on a capping group may be faster. Most of that search ran on a quicker network that we taught to copy the potential, which then refined the lowest. All structures are closed shells, so no path by way of radicals, or of the solid's own electrons and holes, was searched.", "structures_and_vibrations": "B3LYP-D4 in PySCF, in a C-PCM continuum of water with SMD's radii (but at least 2 Å for metals), then converged the lowest candidates, followed each saddle downhill to both its ends by relaxations in short steps, and gave the vibrations, by differences of its forces. Its basis is def2-SVP on H to F, and def2-TZVP on heavier atoms without the main groups' f functions, with diffuse functions on N, chalcogens and halogens. Every structure, vibration and energy here is from DFT or beyond. ", "energies": "Final energies are single points by PySCF, in the def2-TZVPD basis with density fitting, in SMD's continuum of water at 25 °C, with SMD18's radii for Br and I and at least 2 Å for each metal. Elements past Kr have def2's scalar-relativistic core potentials, and there is no other relativity, no spin–orbit coupling and no counterpoise correction. The second continuum is C-PCM, with 1.2 times the van der Waals radii (1.32 Å for H, and at least 2.4 Å for metals) and no surface tensions. The values in a vacuum are on the same structures. There most ions with two or more negative charges don't bind their last electrons, which only the basis holds in. CCSD(T) is a composite estimate of its basis limit in a vacuum, with ωB97M-V's solvation energy added: Hartree–Fock in quadruple zeta, MP2's correlation extrapolated from triple and quadruple zeta (both by PySCF), and Psi4's DLPNO-CCSD(T) less its local MP2 in triple zeta, with its normal cut-offs, but for a tight one on pairs and looser ones on triples. The bases are jun-cc-pV(n+d)Z for H, B to F and Al to Cl, cc-pwCVnZ for the d block, and aug-cc-pwCVnZ less its highest diffuse shell for the heavier p block, with core potentials from Cu on. The d block's outer cores and the heavier p block's d shells are correlated, and other cores are frozen. On 14 small reactions of ours, the local approximation was 0.014 eV (0.6% of their mean size) from canonical CCSD(T) on average, and at most 0.04 eV (3%), and bound every complex a little too weakly.", "charges_and_bond_orders": "Charges, Wiberg's bond orders (both in intrinsic atomic orbitals) and frontier levels are ωB97M-V's in SMD. Atoms are numbered by their lines in that point's own structure, and angles are in degrees.", "free_energies": "A free energy adds to each method's energy the zero-point and thermal terms of a rigid rotor and harmonic oscillator, with Grimme's free-rotor entropy for soft modes, at 1 mol/L. Each state is the lowest arrangement that was found for it, with no symmetry number or entropy of conformers, so values are for one bond. Changes of conformer and of hydrogen bonds, the moves of protons away from an intermediate's centre or within the reactants' and products' complexes, and a metal's uptake of water are all taken to be fast.", "barriers_and_rates": "The barrier is the largest rise in free energy along the path, from the separate reactants, their complex, or any intermediate that is reached before that rise's top. B3LYP-D4, with estimated thermal terms, judges which minima off the path are so reached. But where such a minimum seemed deep enough to raise the barrier, and its way in lay within about 30 kJ/mol of that top, ωB97M-V at 25 °C settles it for all methods. Every method's barrier is along the path that is lowest by ωB97M-V, which needn't be its own lowest. Rates are Eyring's, with no tunnelling or recrossing. The continuum is that of pure water at 25 °C at every temperature, which is a rough stand-in for a hot or concentrated bath, and its own entropy is counted in the energy. Bringing molecules together costs a gas's entropy here, so a barrier from the separate reactants probably grows too fast with temperature, by roughly 15 kJ/mol in 100 K, and these rates give no reliable activation energy."}, "known_errors": "These calculations missed their check against measurements, in every method. On 31 measured rates of molecules in water, ωB97M-V's barriers are 13 kJ/mol (17%) off on average, which is over a hundredfold in rate. It orders 49 of 53 clearly different pairs of molecules' rates rightly, but its differences are about as far off as the measured ones are large. Against 19 etch rates of Si, Ge and their compounds, each taken as one site's barrier, it's 27 kJ/mol (30%) off, and orders only 16 of 21 clear pairs rightly, so it doesn't predict selectivities. Its 22 activation energies are 30 kJ/mol (51%) too low on average. No molecule tested an oxidation, fluoride's attack on Si, or any bond of Si or Ge but Si–O, and nothing tested HfO₂, ZrO₂, a low-k film or any III–V compound but AlN. Water's own path also runs in such a bath, so a barrier above water's doesn't mean that this etchant slows the step. In our own tests, three new searches in place of the one, with an earlier and less thorough way of following them up, moved 102 barriers by 4 kJ/mol (6%) on average, 13 of them by over 10, and by at most 26. Converging and vibrating the structures again in a triple-zeta basis on every atom moved 21 smaller cases' barriers by 1.2 kJ/mol (1.4%) on average, and by at most 4. The forces leave out the grid's response. Adding it, on a finer grid, moved 34 structures' free energies by 0.3 kJ/mol on average (0.4% of a typical barrier), and by at most 3.", "separate_reactants": {"about": "The zero of every level is the cluster alone at 1 mol/L, and the etchant together with its waters at 1 mol/L, each in the continuum.", "cluster": {"centre": "Si2", "centre's_charge": 1.81, "centre's_neighbours": [{"atoms": "Si2–Cl4", "group": "Cl, which leaves", "length_ang": 2.074, "bond_order": 0.83, "charge": -0.38, "hydrogen_bonds_accepted": 0}, {"atoms": "Si2–O1", "group": "OH", "length_ang": 1.623, "bond_order": 0.77, "charge": -0.91, "hydrogen_bonds_accepted": 0, "angle_from_the_leaving_atom": 110}, {"atoms": "Si2–O3", "group": "OH", "length_ang": 1.625, "bond_order": 0.77, "charge": -0.91, "hydrogen_bonds_accepted": 0, "angle_from_the_leaving_atom": 109}, {"atoms": "Si2–O5", "group": "O(Si)", "length_ang": 1.604, "bond_order": 0.75, "charge": -1.02, "hydrogen_bonds_accepted": 0, "angle_from_the_leaving_atom": 108}], "highest_filled_eV": -11.325, "lowest_empty_eV": 0.578}, "etchant_with_its_waters": {"molecules": "HF + 4 H₂O", "highest_filled_eV": -11.544, "imaginary_modes_counted_as_real_per_cm": ["13i"]}}, "mechanism": "associative: the centre takes a new group, and the bond breaks afterwards", "lowest_path_found": [{"point": "the reactants' complex", "molecules": "Si₂H₅O₃Cl + HF + 4 H₂O", "free_energy_at_25_C_kJ_per_mol": {"ωB97M-V": 19.6, "PBE0-D3(BJ)": 16.9, "r²SCAN-D4": 12.8, "LC-ωPBE-D3(BJ)": 23.3, "CCSD(T)": 23.1, "ωB97M-V in C-PCM": 21.5}, "energy_without_thermal_terms_by_ωB97M-V_kJ_per_mol": -48.4, "centre": "Si2", "centre's_charge": 1.77, "centre's_neighbours": [{"atoms": "Si2–Cl6", "group": "Cl, which leaves", "length_ang": 2.073, "bond_order": 0.84, "charge": -0.38, "hydrogen_bonds_accepted": 0}, {"atoms": "Si2–O1", "group": "OH", "length_ang": 1.625, "bond_order": 0.76, "charge": -0.91, "hydrogen_bonds_accepted": 1, "angle_from_the_leaving_atom": 110}, {"atoms": "Si2–O3", "group": "OH", "length_ang": 1.619, "bond_order": 0.79, "charge": -0.93, "hydrogen_bonds_accepted": 0, "angle_from_the_leaving_atom": 105}, {"atoms": "Si2–O4", "group": "O(Si)", "length_ang": 1.612, "bond_order": 0.73, "charge": -1.02, "hydrogen_bonds_accepted": 0, "angle_from_the_leaving_atom": 108}]}, {"point": "saddle 1", "what": "Between the two ends of its descents, Si2–O11 forms and H19 moves from F8 to O7.", "unstable_mode_per_cm": "152i", "that_mode_mostly_changes": ["Si2–O11"], "free_energy_at_25_C_kJ_per_mol": {"ωB97M-V": 45.1, "PBE0-D3(BJ)": 50.4, "r²SCAN-D4": 41.6, "LC-ωPBE-D3(BJ)": 50.8, "CCSD(T)": 54.8, "ωB97M-V in C-PCM": 51.5}, "energy_without_thermal_terms_by_ωB97M-V_kJ_per_mol": -20.7, "centre": "Si2", "centre's_charge": 1.76, "centre's_neighbours": [{"atoms": "Si2–Cl6", "group": "Cl, which leaves", "length_ang": 2.159, "bond_order": 0.72, "charge": -0.45, "hydrogen_bonds_accepted": 0}, {"atoms": "Si2–O1", "group": "OH", "length_ang": 1.639, "bond_order": 0.76, "charge": -0.9, "hydrogen_bonds_accepted": 0, "angle_from_the_leaving_atom": 100}, {"atoms": "Si2–O3", "group": "OH", "length_ang": 1.628, "bond_order": 0.77, "charge": -0.9, "hydrogen_bonds_accepted": 1, "angle_from_the_leaving_atom": 97}, {"atoms": "Si2–O4", "group": "O(Si)", "length_ang": 1.622, "bond_order": 0.72, "charge": -1.02, "hydrogen_bonds_accepted": 0, "angle_from_the_leaving_atom": 100}, {"atoms": "Si2–O11", "group": "OH₂", "length_ang": 2.352, "bond_order": 0.18, "charge": -0.74, "hydrogen_bonds_accepted": 0, "angle_from_the_leaving_atom": 177}], "other_changing_bonds": [{"atoms": "O7–H19", "length_ang": 1.28, "bond_order": 0.36}, {"atoms": "F8–H19", "length_ang": 1.084, "bond_order": 0.47}]}, {"point": "intermediate 1", "what": "an adduct", "molecules": "Si₂H₇O₄Cl + HF + 3 H₂O", "free_energy_at_25_C_kJ_per_mol": {"ωB97M-V": 30.5, "PBE0-D3(BJ)": 31.5, "r²SCAN-D4": 24.3, "LC-ωPBE-D3(BJ)": 36.3, "CCSD(T)": 38.5, "ωB97M-V in C-PCM": 30.7}, "energy_without_thermal_terms_by_ωB97M-V_kJ_per_mol": -39.5, "centre": "Si2", "centre's_charge": 1.82, "centre's_neighbours": [{"atoms": "Si2–Cl6", "group": "Cl, which leaves", "length_ang": 2.46, "bond_order": 0.44, "charge": -0.62, "hydrogen_bonds_accepted": 0}, {"atoms": "Si2–O1", "group": "OH", "length_ang": 1.659, "bond_order": 0.71, "charge": -0.87, "hydrogen_bonds_accepted": 1, "angle_from_the_leaving_atom": 87}, {"atoms": "Si2–O3", "group": "OH", "length_ang": 1.643, "bond_order": 0.76, "charge": -0.9, "hydrogen_bonds_accepted": 0, "angle_from_the_leaving_atom": 88}, {"atoms": "Si2–O4", "group": "O(Si)", "length_ang": 1.626, "bond_order": 0.72, "charge": -1.02, "hydrogen_bonds_accepted": 0, "angle_from_the_leaving_atom": 90}, {"atoms": "Si2–O11", "group": "OH₂", "length_ang": 1.796, "bond_order": 0.46, "charge": -0.72, "hydrogen_bonds_accepted": 0, "angle_from_the_leaving_atom": 178}]}, {"point": "saddle 2", "what": "Between the two ends of its descents, Si2–Cl6 breaks and H25 moves from O11 to O9.", "unstable_mode_per_cm": "80i", "that_mode_mostly_changes": ["Si2–Cl6"], "free_energy_at_25_C_kJ_per_mol": {"ωB97M-V": 32.0, "PBE0-D3(BJ)": 33.0, "r²SCAN-D4": 25.2, "LC-ωPBE-D3(BJ)": 38.9, "CCSD(T)": 41.7, "ωB97M-V in C-PCM": 31.6}, "energy_without_thermal_terms_by_ωB97M-V_kJ_per_mol": -37.0, "centre": "Si2", "centre's_charge": 1.85, "centre's_neighbours": [{"atoms": "Si2–Cl6", "group": "Cl, which leaves", "length_ang": 2.622, "bond_order": 0.33, "charge": -0.69, "hydrogen_bonds_accepted": 0}, {"atoms": "Si2–O1", "group": "OH", "length_ang": 1.651, "bond_order": 0.72, "charge": -0.88, "hydrogen_bonds_accepted": 1, "angle_from_the_leaving_atom": 84}, {"atoms": "Si2–O3", "group": "OH", "length_ang": 1.635, "bond_order": 0.77, "charge": -0.9, "hydrogen_bonds_accepted": 0, "angle_from_the_leaving_atom": 85}, {"atoms": "Si2–O4", "group": "O(Si)", "length_ang": 1.617, "bond_order": 0.73, "charge": -1.01, "hydrogen_bonds_accepted": 0, "angle_from_the_leaving_atom": 88}, {"atoms": "Si2–O11", "group": "OH₂", "length_ang": 1.762, "bond_order": 0.5, "charge": -0.72, "hydrogen_bonds_accepted": 0, "angle_from_the_leaving_atom": 177}], "other_changing_bonds": [{"atoms": "O9–H25", "length_ang": 1.482, "bond_order": 0.21}, {"atoms": "O11–H25", "length_ang": 1.044, "bond_order": 0.61}]}, {"point": "the products' complex", "molecules": "Si₂H₆O₄ + Cl⁻ + HF + H₃O⁺ + 2 H₂O", "free_energy_at_25_C_kJ_per_mol": {"ωB97M-V": -10.7, "PBE0-D3(BJ)": -18.7, "r²SCAN-D4": -26.2, "LC-ωPBE-D3(BJ)": -8.2, "CCSD(T)": -2.8, "ωB97M-V in C-PCM": -6.9}, "energy_without_thermal_terms_by_ωB97M-V_kJ_per_mol": -72.7, "centre": "Si2", "centre's_charge": 1.97, "centre's_neighbours": [{"atoms": "Si2–Cl6", "group": "Cl, which leaves", "length_ang": 4.159, "bond_order": 0, "charge": -0.73, "hydrogen_bonds_accepted": 3}, {"atoms": "Si2–O1", "group": "OH", "length_ang": 1.641, "bond_order": 0.72, "charge": -0.88, "hydrogen_bonds_accepted": 1}, {"atoms": "Si2–O3", "group": "OH", "length_ang": 1.627, "bond_order": 0.77, "charge": -0.91, "hydrogen_bonds_accepted": 0}, {"atoms": "Si2–O4", "group": "O(Si)", "length_ang": 1.613, "bond_order": 0.74, "charge": -1.02, "hydrogen_bonds_accepted": 0}, {"atoms": "Si2–O7", "group": "OH", "length_ang": 1.638, "bond_order": 0.72, "charge": -0.88, "hydrogen_bonds_accepted": 1}]}], "barrier": {"at_25_C_kJ_per_mol": {"ωB97M-V": 45.1, "PBE0-D3(BJ)": 50.4, "r²SCAN-D4": 41.6, "LC-ωPBE-D3(BJ)": 50.8, "CCSD(T)": 54.8, "ωB97M-V in C-PCM": 51.5}, "range_over_the_methods_kJ_per_mol": 13.2, "that_range_as_percent_of_ωB97M-V's_barrier": 29, "by_ωB97M-V_it_runs": "from the separate reactants to saddle 1", "its_parts_by_ωB97M-V_kJ_per_mol": {"energy_in_a_vacuum": -20.3, "the_continuum": -0.4, "zero_point_energy": 8.4, "thermal_enthalpy": -1.7, "minus_T_times_entropy": 59.1}, "the_same_rise_by_the_structures'_B3LYP-D4_kJ_per_mol": 53.2}, "rates": [{"celsius": 25, "barrier_by_ωB97M-V_kJ_per_mol": 45.1, "log10_of_the_rate_per_second_with_1_mol_per_L_of_etchant": {"ωB97M-V": 4.9, "PBE0-D3(BJ)": 4.0, "r²SCAN-D4": 5.5, "LC-ωPBE-D3(BJ)": 3.9, "CCSD(T)": 3.2, "ωB97M-V in C-PCM": 3.8}, "log10_of_the_dilute_rate_constant_from_the_separate_reactants_by_ωB97M-V_L_per_mol_s": 4.9}, {"celsius": 80, "barrier_by_ωB97M-V_kJ_per_mol": 56.1, "log10_of_the_rate_per_second_with_1_mol_per_L_of_etchant": {"ωB97M-V": 4.6, "PBE0-D3(BJ)": 3.8, "r²SCAN-D4": 5.1, "LC-ωPBE-D3(BJ)": 3.7, "CCSD(T)": 3.1, "ωB97M-V in C-PCM": 3.6}}], "another_path": {"mechanism": "direct: no adduct of the new group was found to lie on the path", "points": ["the reactants' complex", {"point": "saddle 3", "what": "Between the two ends of its descents, Si2–O7 forms, Si2–Cl6 breaks, H17 moves from O7 to O11, H19 moves from F8 to O10 and H25 moves from O11 to F8.", "unstable_mode_per_cm": "159i", "that_mode_mostly_changes": ["Si2–O7"], "free_energy_at_25_C_kJ_per_mol": {"ωB97M-V": 50.0, "PBE0-D3(BJ)": 56.2, "r²SCAN-D4": 50.3, "LC-ωPBE-D3(BJ)": 55.9, "CCSD(T)": 56.0, "ωB97M-V in C-PCM": 52.0}, "energy_without_thermal_terms_by_ωB97M-V_kJ_per_mol": -8.1, "centre": "Si2", "centre's_charge": 1.77, "centre's_neighbours": [{"atoms": "Si2–Cl6", "group": "Cl, which leaves", "length_ang": 2.16, "bond_order": 0.72, "charge": -0.45, "hydrogen_bonds_accepted": 0}, {"atoms": "Si2–O1", "group": "OH", "length_ang": 1.631, "bond_order": 0.75, "charge": -0.89, "hydrogen_bonds_accepted": 1, "angle_from_the_leaving_atom": 101}, {"atoms": "Si2–O3", "group": "OH", "length_ang": 1.637, "bond_order": 0.76, "charge": -0.9, "hydrogen_bonds_accepted": 0, "angle_from_the_leaving_atom": 100}, {"atoms": "Si2–O4", "group": "O(Si)", "length_ang": 1.618, "bond_order": 0.73, "charge": -1.01, "hydrogen_bonds_accepted": 0, "angle_from_the_leaving_atom": 101}, {"atoms": "Si2–O7", "group": "OH₂", "length_ang": 2.394, "bond_order": 0.17, "charge": -0.76, "hydrogen_bonds_accepted": 0, "angle_from_the_leaving_atom": 178}], "other_changing_bonds": [{"atoms": "F8–H19", "length_ang": 1.024, "bond_order": 0.54}, {"atoms": "O10–H19", "length_ang": 1.388, "bond_order": 0.28}]}, "the products' complex"], "barrier_at_25_C_kJ_per_mol": {"ωB97M-V": 50.0, "PBE0-D3(BJ)": 56.2, "r²SCAN-D4": 50.3, "LC-ωPBE-D3(BJ)": 55.9, "CCSD(T)": 56.0, "ωB97M-V in C-PCM": 52.0}}, "net_reaction": {"about": "That bond's reaction with the neutral reagent, between separate molecules in the continuum with no explicit water, each at 1 mol/L but for water, which is pure. Against eight measured equilibria, ωB97M-V's net reactions are 28 kJ/mol (109%) too favourable for the four in which HF replaces a borate's OH, and 6 (47%) off on average for the rest.", "smiles": "O + O[Si](O)(Cl)O[SiH3] >> Cl + O[Si](O)(O)O[SiH3]", "free_energy_at_25_C_kJ_per_mol": {"ωB97M-V": -11.6, "PBE0-D3(BJ)": -6.4, "r²SCAN-D4": -11.6, "LC-ωPBE-D3(BJ)": -9.4, "CCSD(T)": -11.8, "ωB97M-V in C-PCM": -17.3}, "energy_without_thermal_terms_by_ωB97M-V_kJ_per_mol": 2.6}, "starts_in_the_search": 9454, "series": ["Si–Cl, with OH or OSiH₃ on the centre, in which what changes is the number of OSiH₃ groups on the centre", "Si(OSiH₃)(OH)₂–Cl with each etchant"], "structures_ang": {"the separate cluster": ["O -0.398 1.892 -1.157", "Si 0.564 0.752 -0.519", "O 1.664 0.321 -1.635", "Cl 1.550 1.488 1.151", "O -0.366 -0.469 -0.054", "Si -1.171 -1.394 1.054", "H -0.012 2.698 -1.533", "H 2.376 -0.298 -1.409", "H -0.539 -1.226 2.383", "H -1.083 -2.805 0.616", "H -2.585 -0.959 1.102"], "the reactants' complex": ["O 0.268 1.801 0.714", "Si -1.133 1.088 1.127", "O -1.939 0.449 -0.124", "O -0.774 0.024 2.283", "Si -1.014 -1.420 3.047", "Cl -2.424 2.500 1.927", "O 0.551 2.752 -1.715", "F 1.145 -2.172 0.479", "O 1.275 0.229 -2.506", "O 2.232 -0.068 0.050", "O -0.637 -1.465 -1.470", "H 1.657 0.627 0.444", "H -1.502 -0.275 -0.652", "H -1.603 -2.399 2.106", "H 0.289 -1.901 3.552", "H -1.941 -1.203 4.183", "H 0.777 1.891 -2.144", "H -0.273 3.041 -2.136", "H -0.084 -1.917 -0.796", "H 1.683 -0.025 -3.347", "H 0.556 -0.424 -2.336", "H 1.632 -1.271 0.330", "H 2.086 0.046 -0.922", "H 0.327 2.251 -0.186", "H -1.152 -2.159 -1.910"], "saddle 1": ["O -1.011 -3.070 0.132", "Si -0.233 -1.724 -0.386", "O 1.109 -1.234 0.394", "O -1.137 -0.559 -1.063", "Si -1.446 0.253 -2.465", "Cl 0.743 -2.511 -2.143", "O 0.169 2.548 -0.186", "F -0.711 1.707 1.841", "O 2.215 1.016 -0.828", "O 1.359 0.083 2.694", "O -1.408 -0.930 1.490", "H -0.823 -3.883 -0.361", "H 1.099 -0.819 1.303", "H -2.376 1.356 -2.136", "H -2.081 -0.659 -3.446", "H -0.194 0.800 -3.036", "H 0.487 3.458 -0.068", "H 0.969 1.998 -0.460", "H -0.306 2.104 0.917", "H 2.271 0.869 -1.785", "H 1.934 0.151 -0.452", "H 1.121 -0.387 3.507", "H 0.663 0.762 2.579", "H -1.170 -1.357 2.327", "H -1.243 0.027 1.633"], "intermediate 1": ["O 1.352 0.298 0.335", "Si 0.104 0.813 1.299", "O -0.197 2.416 1.496", "O -0.724 -0.313 2.128", "Si -0.698 -1.308 3.444", "Cl 1.738 0.979 3.130", "O 0.447 0.716 -3.610", "F -0.657 2.218 -2.141", "O -1.526 -1.558 -1.041", "O 1.043 -1.235 -1.912", "O -1.073 0.754 -0.057", "H 2.208 0.234 0.788", "H 0.342 2.845 2.178", "H 0.529 -2.136 3.460", "H -1.881 -2.192 3.312", "H -0.810 -0.531 4.699", "H 1.249 1.109 -3.991", "H 0.750 -0.054 -3.045", "H -0.147 1.568 -2.817", "H -2.178 -1.543 -1.760", "H -0.647 -1.659 -1.480", "H 1.755 -1.876 -2.059", "H 1.271 -0.741 -1.087", "H -0.927 1.367 -0.835", "H -1.321 -0.171 -0.435"], "saddle 2": ["O 1.334 0.273 0.349", "Si 0.044 0.793 1.237", "O -0.191 2.392 1.489", "O -0.734 -0.308 2.131", "Si -0.667 -1.278 3.466", "Cl 1.807 0.989 3.168", "O 0.491 0.748 -3.581", "F -0.706 2.206 -2.148", "O -1.547 -1.543 -1.084", "O 1.031 -1.249 -1.919", "O -1.106 0.735 -0.096", "H 2.163 0.226 0.855", "H 0.378 2.770 2.178", "H 0.566 -2.096 3.466", "H -1.846 -2.172 3.373", "H -0.762 -0.478 4.707", "H 1.309 1.160 -3.905", "H 0.770 -0.036 -3.023", "H -0.148 1.568 -2.812", "H -2.195 -1.525 -1.806", "H -0.665 -1.654 -1.515", "H 1.728 -1.903 -2.082", "H 1.275 -0.776 -1.087", "H -0.971 1.359 -0.873", "H -1.358 -0.200 -0.488"], "the products' complex": ["O -0.274 1.996 -1.118", "Si -1.184 0.658 -1.390", "O -2.677 1.179 -1.775", "O -0.581 -0.277 -2.559", "Si 0.654 -1.205 -3.145", "Cl -1.469 1.094 2.736", "O -1.124 -0.221 -0.010", "F 2.579 0.324 1.126", "O 0.923 -1.569 0.957", "O 0.009 -1.608 3.322", "O 1.057 2.115 1.244", "H -0.269 2.732 -1.750", "H -3.347 0.549 -2.081", "H 0.506 -2.588 -2.636", "H 0.568 -1.194 -4.622", "H 1.951 -0.642 -2.702", "H -1.365 0.209 0.857", "H -0.531 -0.781 3.277", "H 1.859 1.197 1.192", "H 0.157 -1.130 0.474", "H 1.653 -0.861 0.999", "H -0.625 -2.323 3.493", "H 0.578 -1.677 1.934", "H 0.646 2.191 0.344", "H 0.305 1.835 1.833"], "saddle 3": ["O 1.276 -0.372 0.685", "Si -0.159 -0.285 1.454", "O -0.201 0.435 2.924", "O -1.440 -0.069 0.491", "Si -2.636 -0.844 -0.346", "Cl -0.442 -2.345 2.040", "O 0.124 2.020 0.878", "F -0.688 0.495 -2.911", "O 3.069 -2.263 1.123", "O 1.463 -0.083 -1.985", "O -1.306 2.669 -1.356", "H 1.905 -1.124 0.892", "H -0.328 -0.157 3.681", "H -2.057 -1.890 -1.218", "H -3.340 0.172 -1.156", "H -3.586 -1.465 0.607", "H -0.359 2.257 0.045", "H 1.056 2.218 0.698", "H 0.226 0.251 -2.519", "H 2.106 0.622 -2.161", "H 2.756 -3.143 0.859", "H 3.288 -2.356 2.064", "H 1.402 -0.153 -0.995", "H -0.989 3.470 -1.801", "H -1.142 1.942 -1.993"]}, "run_times": ["search by a learned potential (OrbMol-v2) plus a model of solvation (25 atoms): 632 s on 32 vCPUs (AMD EPYC).", "convergence of saddles, with the descents to their ends, by B3LYP-D4 in C-PCM water, in PySCF, 3 runs (25 atoms): 572 to 714 s each on 8 vCPUs (AMD EPYC, Intel Xeon).", "relaxation of the lowest candidates by B3LYP-D4 in C-PCM water, in PySCF, 3 runs (25 atoms): 439 to 614 s each on 8 vCPUs (AMD EPYC, Intel Xeon).", "vibrations by B3LYP-D4 in C-PCM water, in PySCF, 6 runs (25 atoms): 652 to 887 s each on 16 vCPUs (AMD EPYC).", "search by a learned potential (OrbMol-v2) plus a model of solvation, 3 runs (11 to 14 atoms): 74 to 386 s each on 16 vCPUs (AMD EPYC).", "relaxation of the lowest candidates by B3LYP-D4 in C-PCM water, in PySCF, 5 runs (2 to 14 atoms): 16 to 278 s each on 4 vCPUs (AMD EPYC).", "vibrations by B3LYP-D4 in C-PCM water, in PySCF, 5 runs (2 to 14 atoms): 7 to 267 s each on 4 vCPUs (AMD EPYC).", "search by a learned potential (OrbMol-v2) plus a model of solvation, 2 runs (2 to 3 atoms): 9 to 10 s each on 4 vCPUs (AMD EPYC).", "def2-TZVPD single points in PySCF, in four functionals in SMD water, and in ωB97M-V also in C-PCM and a vacuum, 11 runs (2 to 25 atoms): 9 to 1,011 s each on 4 vCPUs (AMD EPYC, Intel Xeon)."]}